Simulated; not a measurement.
{"formula": "Rb2Cu2Cl5", "space_group": "Ima2", "property": "band gap", "method": {"name": "HSE06, without phonons or spin–orbit coupling", "program": "dft", "known_error": "In our tests HSE06 left no gap in two magnets that are measured to have one of about 1 eV or more."}, "notes": ["The calculation keeps the crystal's symmetry, so it could miss a gap that needs orbitals or charges to order, or atoms to pair.", "The remaining notes are on the crystal's structure and ground state.", "r²SCAN binds monovalent Cu in halides too weakly against divalent Cu and the metal, by 0.3 to 0.5 eV for each Cu atom in our tests against measurement. So it makes the real CuCl, CuBr and CuI unstable, and halides with less Cu too stable.", "Without a U, r²SCAN+rVV10 can turn an insulating oxide or halide with moments into a metal.", "r²SCAN+rVV10 can give a metal moments that are too large, or that the real one lacks, and can choose the wrong order."], "caution": "The crystal's structure or ground state is in some doubt; see the notes after the results.", "values": {"band_gap_eV": 0.0, "sizes_of_the_largest_moments_within_atomic_spheres_μB": {"Cu": 0.46}}, "structure": {"cell": {"a": 21.223, "b": 6.618, "c": 6.645}, "sites": [["Rb", "8c", 0.1108, 0.0016, 0], ["Cu", "4a", 0, 0, 0.5012], ["Cu", "4b", 0.25, 0.5808, 0.9628], ["Cl", "4b", 0.25, 0.6021, 0.6109], ["Cl", "8c", 0.0003, 0.7496, 0.7508], ["Cl", "8c", 0.1482, 0.0083, 0.5105]], "relaxed_in": "r²SCAN+rVV10", "starting_structure": "a calculated one from the Alexandria database"}, "ground_state": {"method": "r²SCAN+rVV10", "program": "dft", "energy_above_hull_meV_per_atom": 10, "band_gap_eV": 0.0, "magnetic_order": "ferromagnetic", "kind_of_order_is_decided_in_this_method": false}, "notes_on_the_results": {"notes": ["Neither spin has a gap at the Fermi level in HSE06.", "The remaining notes are on the crystal's structure and ground state.", "The magnetic order is undecided, since the lowest states are too close to rank with confidence."]}, "run_times": {"this_property": ["HSE06 single point with band energies (18 atoms, 32 k-points, bands at 5 k-points, spin-polarised): 88 s on 16 vCPUs (AMD EPYC).", "HSE06 single point with band energies (18 atoms, 32 k-points, bands at 5 k-points, spin-polarised): 81 s on 32 vCPUs (Intel Xeon).", "PBEsol+U single point, 2 runs (18 atoms, 9 k-points, spin-polarised): 20 s each on 4 vCPUs (Intel Xeon).", "PBEsol+U search for the lowest filling of the orbitals (18 atoms, 9 k-points, spin-polarised, light settings): 5.2 min on 4 vCPUs (Intel Xeon).", "Together these used 90 vCPU-minutes."]}}